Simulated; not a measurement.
{"formula": "Mn3Si", "space_group": "Fm-3m", "property": "the formation energy and the cohesive energy", "method": {"name": "the RPA on formation and cohesion, starting from the crystal as relaxed in r²SCAN", "program": "VASP 6.6.1", "as_run": ["VASP calculated the energy by the RPA, with exact exchange, on r²SCAN's orbitals, for the structure that r²SCAN relaxed, and moved no atom."], "by_quantity": ["formation energy: RPA; from α-Mn", "cohesive energy: RPA"], "in_general": "Exact exchange plus correlation in the random-phase approximation (RPA), on r²SCAN's orbitals, for the relaxed crystal, its elements and most free atoms, without vibrations. It takes metals and magnets. In our tests it missed 41 measured formation enthalpies by 0.05 eV per atom on average, and r²SCAN by 0.07. Twelve light insulators' cohesive energies were 0.1 to 0.4 eV per atom below the measurements in Goldzak et al. (2022). VASP gives the exchange and correlation energies. In a second check, our DFT code repeats them for the crystal and most elements, but no free atom. Our own scripts combine and extrapolate runs with several cutoffs, k-meshes, boxes and frozen cores.", "caveats": ["In our two tests on magnetic alloys the RPA was no surer than r²SCAN: both came within 0.02 eV per atom of CoPt's measured formation enthalpy, and bound FePt about 0.1 too strongly.", "The error is judged from the changes with the k-mesh and from tests against a second program. The cohesive energy's error also has an allowance for the free atoms, which is largest, and partly a guess, for an open d shell. Both errors leave out the RPA's own error.", "The RPA's orbitals, r²SCAN's and not PBEsol's, were chosen here partly because they matched measured energies and volumes slightly better, in tests that may have included this crystal."]}, "notes": ["VASP calculated the energy by the RPA, with exact exchange, on r²SCAN's orbitals, for the structure that r²SCAN relaxed, and moved no atom.", "In our two tests on magnetic alloys the RPA was no surer than r²SCAN: both came within 0.02 eV per atom of CoPt's measured formation enthalpy, and bound FePt about 0.1 too strongly.", "Each code has its own such shift, which cancels in a formation energy as far as the atoms keep their elements' moments.", "The error is judged from the changes with the k-mesh and from tests against a second program. The cohesive energy's error also has an allowance for the free atoms, which is largest, and partly a guess, for an open d shell. Both errors leave out the RPA's own error. The calculations went as far as 125 k-points for Mn₃Si."], "values": {"formation_energy_by_the_RPA_in_eV_per_atom": "-0.29 (from α-Mn)", "cohesive_energy_by_the_RPA_in_eV_per_atom": 3.25}, "structure": {"cell": {"a": 5.645}, "sites": [["Mn", "4a", 0, 0, 0], ["Mn", "8c", 0.25, 0.25, 0.25], ["Si", "4b", 0.5, 0.5, 0.5]], "relaxed_in": "r²SCAN", "starting_structure": "a measured one from the Crystallography Open Database"}, "notes_on_the_results": {"notes": ["Formation energy by the RPA: −0.29 ± 0.06 eV per atom, from α-Mn (space group I-43m) and Si (space group Fd-3m), whose energies were found beforehand. That form of Mn is over our size limit for this set-up of the RPA, so its energy is taken as that of antiferromagnetic γ-Mn (space group I4/mmm), less the 64 meV per atom by which PBE puts that above it. r²SCAN makes the moments of metallic Mn too large, so the magnetic part of its energy is the RPA's on PBEsol's orbitals, which in VASP lowers the metal's energy by 0.03 eV for each Mn atom. Solid Si is as r²SCAN+rVV10 relaxed it, and Mn as PBE did.", "r²SCAN itself gives a formation energy of −0.203 eV per atom, from antiferromagnetic δ-Mn (space group Im-3m, lower in r²SCAN than its usual form).", "Cohesive energy by the RPA: 3.25 ± 0.10 eV per atom, from free atoms, without zero-point motion. For comparison, it gives 2.46 for α-Mn and 4.46 for Si, in eV per atom.", "r²SCAN itself gives a cohesive energy of 3.79 eV per atom.", "Mn₃Si was run with spin, in the magnetic order that it was relaxed in, and r²SCAN's orbitals give it up to 3.1 μB on an atom.", "The energy of Mn₃Si is lowered by an estimated 0.01 eV per atom, in step with its pure elements' when their magnetism is taken from PBEsol's orbitals, which give truer moments."], "on_the_method": {"uncertainty_of_the_calculation": {"formation energy": "0.06 eV per atom", "cohesive energy": "0.1 eV per atom"}}}, "run_times": {"this_calculation": ["Choice of k-meshes: 2 s on 4 vCPUs (AMD EPYC).", "VASP, r²SCAN ground state, 2 runs (4 atoms, spin-polarised): 19 s (3×3×3 k-mesh) and 2.3 min (18×18×18 k-mesh) on 16 vCPUs.", "VASP, RPA@r²SCAN total energy with its ground state (4 atoms, 3×3×3 k-mesh, 460 eV cutoff, all bands, 307 eV response cutoff, spin-polarised): 8.8 min on 16 vCPUs (Intel Xeon).", "VASP, EXX@r²SCAN energy with its ground state, 2 runs (4 atoms, 3×3×3 k-mesh, spin-polarised): 33 to 37 s each on 16 vCPUs (AMD EPYC).", "VASP, RPA@r²SCAN total energy at reduced cutoffs with its ground state, 2 runs (4 atoms, 380 eV cutoff, bands to 220 eV, 150 eV response cutoff, spin-polarised): 70 s (3×3×3 k-mesh) and 4.0 min (4×4×4 k-mesh) on 16 vCPUs (Intel Xeon).", "VASP, RPA@r²SCAN total energy at reduced cutoffs with its ground state (4 atoms, 5×5×5 k-mesh, 380 eV cutoff, bands to 220 eV, 150 eV response cutoff, spin-polarised): 7.3 min on 32 vCPUs (AMD EPYC).", "Together these used 8.6 vCPU-hours."]}}